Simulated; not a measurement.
{"formula": "Mg4CdTe5", "space_group": "P3m1", "property": "electronic permittivity and Born charges", "method": {"name": "HSE06 perturbation theory, with the ions held, on the structure from r²SCAN+rVV10", "program": "dft", "known_error": "In our tests of HSE06 on 19 crystals without moments, the electronic permittivity was typically 2% from the measured one, and at worst 35% too low."}, "notes": ["Those differ slightly, which adds to the error of any difference between the runs, and can by itself fail a check.", "The indices and the reflectance, at normal incidence, hold well below the gap and above the vibrations, and the polarisability is by Clausius and Mossotti's relation. A single permittivity is a mean over directions, and the single index and the reflectance follow from the mean electronic permittivity. The principal indices are listed lowest first, and the birefringence is their spread.", "Tensors have x along a and y in the plane of a and b, and a Born tensor is that of the atom at its site's listed position, with a row for each direction of the field. An element's sites are numbered in the structure's order.", "The structure's stability wasn't tested in HSE06.", "The values leave out spin–orbit coupling.", "The remaining notes are on the crystal's structure and ground state.", "The gap in r²SCAN+rVV10 is typically 20 to 30% too narrow, by our tests.", "With spin–orbit coupling a gap in r²SCAN+rVV10 is usually too narrow, so it needn't be nearer the real one than the gap without."], "caution": "Some of these results are doubtful; see the notes after them.", "values": {"electronic_permittivity": 5.3, "refractive_index": 2.3, "principal_refractive_indices": [2.294, 2.294, 2.316], "birefringence": 0.022, "reflectance_below_the_gap": 0.155, "electronic_polarisability_Å3_per_formula_unit": 47.3, "electronic_permittivity_tensor": [[5.26, 0, 0], [0, 5.26, 0], [0, 0, 5.36]], "born_charges_e": [{"site": "Mg1", "mean": 1.97, "tensor": [[1.9, 0, 0], [0, 1.9, 0], [0, 0, 2.1]]}, {"site": "Mg2", "mean": 1.97, "tensor": [[1.9, 0, 0], [0, 1.9, 0], [0, 0, 2.1]]}, {"site": "Mg3", "mean": 1.92, "tensor": [[1.9, 0, 0], [0, 1.9, 0], [0, 0, 1.95]]}, {"site": "Mg4", "mean": 1.88, "tensor": [[1.85, 0, 0], [0, 1.85, 0], [0, 0, 1.95]]}, {"site": "Mg5", "mean": 1.94, "tensor": [[1.85, 0, 0], [0, 1.85, 0], [0, 0, 2.1]]}, {"site": "Mg6", "mean": 1.97, "tensor": [[1.9, 0, 0], [0, 1.9, 0], [0, 0, 2.1]]}, {"site": "Mg7", "mean": 1.97, "tensor": [[1.9, 0, 0], [0, 1.9, 0], [0, 0, 2.1]]}, {"site": "Mg8", "mean": 1.97, "tensor": [[1.9, 0, 0], [0, 1.9, 0], [0, 0, 2.1]]}, {"site": "Cd1", "mean": 2.06, "tensor": [[2.15, 0, 0], [0, 2.15, 0], [0, 0, 1.88]]}, {"site": "Cd2", "mean": 2.06, "tensor": [[2.15, 0, 0], [0, 2.15, 0], [0, 0, 1.88]]}, {"site": "Te1", "mean": -1.97, "tensor": [[-1.9, 0, 0], [0, -1.9, 0], [0, 0, -2.1]]}, {"site": "Te2", "mean": -1.97, "tensor": [[-1.91, 0, 0], [0, -1.91, 0], [0, 0, -2.09]]}, {"site": "Te3", "mean": -2.05, "tensor": [[-2.12, 0, 0], [0, -2.12, 0], [0, 0, -1.91]]}, {"site": "Te4", "mean": -2.05, "tensor": [[-2.12, 0, 0], [0, -2.12, 0], [0, 0, -1.92]]}, {"site": "Te5", "mean": -1.97, "tensor": [[-1.9, 0, 0], [0, -1.9, 0], [0, 0, -2.11]]}, {"site": "Te6", "mean": -1.97, "tensor": [[-1.9, 0, 0], [0, -1.9, 0], [0, 0, -2.1]]}, {"site": "Te7", "mean": -1.97, "tensor": [[-1.9, 0, 0], [0, -1.9, 0], [0, 0, -2.1]]}, {"site": "Te8", "mean": -1.9, "tensor": [[-1.88, 0, 0], [0, -1.88, 0], [0, 0, -1.94]]}, {"site": "Te9", "mean": -1.89, "tensor": [[-1.88, 0, 0], [0, -1.88, 0], [0, 0, -1.91]]}, {"site": "Te10", "mean": -1.96, "tensor": [[-1.9, 0, 0], [0, -1.9, 0], [0, 0, -2.07]]}]}, "structure": {"cell": {"a": 4.57, "c": 37.234}, "sites": [["Mg", "1a", 0, 0, 0], ["Mg", "1a", 0, 0, 0.199], ["Mg", "1a", 0, 0, 0.3981], ["Mg", "1a", 0, 0, 0.5997], ["Mg", "1a", 0, 0, 0.8012], ["Mg", "1b", "1/3", "2/3", 0.0995], ["Mg", "1b", "1/3", "2/3", 0.2986], ["Mg", "1b", "1/3", "2/3", 0.9005], ["Cd", "1b", "1/3", "2/3", 0.498], ["Cd", "1b", "1/3", "2/3", 0.6995], ["Te", "1a", 0, 0, 0.124], ["Te", "1a", 0, 0, 0.323], ["Te", "1a", 0, 0, 0.5247], ["Te", "1a", 0, 0, 0.7261], ["Te", "1a", 0, 0, 0.925], ["Te", "1b", "1/3", "2/3", 0.0245], ["Te", "1b", "1/3", "2/3", 0.2235], ["Te", "1b", "1/3", "2/3", 0.4221], ["Te", "1b", "1/3", "2/3", 0.6236], ["Te", "1b", "1/3", "2/3", 0.8254]], "relaxed_in": "r²SCAN+rVV10", "starting_structure": "a calculated one from the Alexandria database"}, "ground_state": {"method": "r²SCAN+rVV10", "program": "dft", "energy_above_hull_meV_per_atom": 1, "magnetic_order": "none"}, "notes_on_the_results": {"notes": ["The field's k-mesh was a little too coarse. So HSE06's response is corrected by two thirds of the change that r²SCAN shows from that mesh to a converged one, since HSE06's electronic permittivity changed by about that share in our tests. Uncorrected, the mean electronic permittivity is 5.19.", "The remaining notes are on the crystal's structure and ground state.", "The ground state's band edges weren't searched for again with spin–orbit coupling, so its gap with that may be too wide."]}, "run_times": {"this_property": ["HSE06 single point (20 atoms, 16 k-points): 66 s on 16 vCPUs (AMD EPYC).", "HSE06 DFPT permittivity and Born charges with their ground state (20 atoms, 16 k-points): 15 min on 32 vCPUs (AMD EPYC).", "r²SCAN DFPT permittivity and Born charges with their ground state (20 atoms, 16 k-points): 1.7 min on 16 vCPUs (AMD EPYC).", "r²SCAN DFPT permittivity and Born charges with their ground state (20 atoms, 36 k-points, further k-points of its own for the field's response): 4.5 min on 4 vCPUs (AMD EPYC 9R45).", "Together these used 9.1 vCPU-hours."]}}